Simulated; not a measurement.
{"formula": "LiLa2Rh4P3", "space_group": "P-4m2", "property": "optical response and colour of a metal", "method": {"name": "r²SCAN", "program": "dft", "known_error": "In our tests on 21 metals, its reflectance near 633 nm missed the measured one by 4 percentage points in the median, but by 19 to 28 in copper, TiN and AuAl₂, and in an earlier test by 38 in VN."}, "notes": ["The spectrum is that of independent particles, without local fields or spin–orbit coupling. The free electrons' damping isn't calculated, but taken as 0.1 eV. The transitions between bands are smeared by 0.1 eV, and their lifetimes, which would smooth peaks and dips, are left out.", "A reflectance is a flat surface's at normal incidence, and the colour is that of its mirror reflection in daylight. They and ε are means over polarisations. The film is free-standing and has that mean ε, and the sunlight is AM1.5G. The sphere is far smaller than the wavelength, and a value for a range is a mean over photon energy. The dip is the lowest clear local minimum from 390 to 750 nm, and its place is only rough.", "r²SCAN misplaces the f levels of La, so the transitions from or to them are unreliable.", "The lowest plasmon is taken as the first energy at which ε₁ rises through zero with an ε₂ under 2, or under 5 if that zero is sharp. The strongest peak of energy loss can lie far higher. Over 8 eV ε₁ often grazes zero, so the plasmon can be many eV wide, and another zero could have counted. Its energy hasn't been tested against measurement."], "values": {"unscreened_plasma_energy_of_free_electrons_eV": 2.63, "least_unscreened_plasma_energy_over_polarisations_eV": 1.75, "polarisation_of_plasmon_and_onset": "across c", "lowest_plasmon_eV": 15.14, "interband_onset_eV": null, "reflectance_percent": {"450 nm": 45, "550 nm": 44, "633 nm": 45, "650 nm": 47}, "permittivity_at_633_nm": {"ε1": 4.3, "ε2": 14}, "dip_in_reflectance": {"wavelength_nm": 600, "reflectance_percent": 44}, "interband_ε2": {"0.5 eV": 29, "0.75 eV": 31, "1 eV": 31, "1.25 eV": 30, "1.5 eV": 24, "2 eV": 14, "3 eV": 15, "5 eV": 8.5}, "colour_CIELAB": {"L*": 72, "a*": 1, "b*": -1, "C*": 1}, "sunlight_absorbed_by_an_opaque_piece_percent": 50, "daylight_through_a_10_nm_film_percent": 30, "width_of_hyperbolic_range_eV": 0.0, "absorption_of_a_small_sphere_in_water_um2_per_um3": {"400 to 700 nm": 13, "700 to 1350 nm": 5.1}, "mean_interband_ε2_from_800_to_2500_nm": 29}, "structure": {"cell": {"a": 4.081, "c": 10.038}, "sites": [["Li", "1a", 0, 0, 0], ["La", "2g", 0, 0.5, 0.2423], ["Rh", "1c", 0.5, 0.5, 0.5], ["Rh", "1d", 0, 0, 0.5], ["Rh", "2g", 0, 0.5, 0.8664], ["P", "1b", 0.5, 0.5, 0], ["P", "2g", 0, 0.5, 0.6332]], "relaxed_in": "r²SCAN", "starting_structure": "a calculated one from the Alexandria database"}, "ground_state": {"method": "r²SCAN", "program": "dft", "energy_above_hull_meV_per_atom": 6, "magnetic_order": "none"}, "notes_on_the_results": {"notes": ["The free electrons' plasma energy is 2.63 eV (3.0 across c and 1.7 along c). The plasmon is given for light polarised across c, where the crystal conducts best. That polarisation's ε₁ first rises through zero at 0.57 eV, but with an ε₂ of 24 that is too damped to count as a plasmon. The lowest zero that is sharp, or has little loss, is the plasmon at 15.14 eV.", "Up to 8 eV, the mean ε₂ of the transitions between bands has local peaks of 33 at 0.9 eV and 7.1 at 7.2 eV. For light polarised across c, the ε₂ of the transitions between bands is already over 1 at 0.3 eV, the lowest energy that is looked at, so no onset is given. A clear window, in which it stays under 1 just above the plasmon, is looked for only where the plasmon lies under 5 eV.", "At 633 nm, by axis, ε is 7.1 + 15i across c and −1.4 + 14i along c. Depending on the polarisation, it reflects 43% across c and 50% along c, a contrast of 6 points by the unrounded values.", "The absorption of a small sphere of it in water has no strong, clear peak between 0.5 and 5 eV, but rises to 49 μm² per μm³ by 5 eV. The sphere's plasmon needs ε₁ near −3.5 and a small ε₂.", "From 5.21 eV to 6.55 eV, ε₁ is negative for one polarisation and positive for another, and that is the widest of several such stretches. But to count as hyperbolic it has to be larger in size than ε₂ in both, and no such range is 0.05 eV wide. Within that stretch it comes nearest at 5.57 eV, where ε is 1.1 + 7.7i across c and −1.1 + 7.9i along c."]}, "run_times": {"this_property": ["r²SCAN single point with independent-particle optics (10 atoms, 384 k-points, 192-point k-mesh for the optics, 149 bands, k·p interpolation between the k-points): 42 s on 4 vCPUs (AMD EPYC)."]}}